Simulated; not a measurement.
{"formula": "Ga2VMoO6", "space_group": "C2/c", "property": "refractive index and optical absorption", "method": {"name": "r²SCAN+U by independent particles, moved to HSE06's gap, without excitons, local fields, phonons or spin–orbit coupling", "program": "dft", "known_error": "We have no test on magnets, and in our tests on 54 other crystals with direct gaps over 1.2 eV, it missed the refractive index measured below the gap by 3% on average."}, "notes": ["In a magnet one shift for all transitions is crude, and those within an ion's own shell, which colour many such crystals, are missing. Its magnetic order, with its orbitals, has less symmetry than the given structure, and so adds to any difference between polarisations. Domains, or warmth, would average that part out.", "The onsets share the error of HSE06's gap. In our tests on 44 magnetic insulators of 3d metals, HSE06 missed the measured gap, mostly an edge of absorption, by 0.7 eV on average, and was usually too wide.", "The remaining notes are on the crystal's structure and ground state.", "The gap in r²SCAN+U may be too narrow, but a U on Mo or W can also open a gap in a crystal that is really a metal.", "r²SCAN+U can choose the wrong magnetic order, or give one to a crystal that really has none."], "caution": "Some of these results are doubtful; see the notes after them.", "values": {"refractive_index_at_long_wavelengths": 2.02, "electronic_permittivity": 4.07, "refractive_index_at_589_nm": 2.13, "refractive_index_at_589_nm_by_polarisation": {"at 54° from c": 2.04, "at 44° from a": 2.12, "at 40° from b": 2.22}, "birefringence_at_long_wavelengths": 0.074, "birefringence_at_589_nm": 0.186, "abbe_number": null, "onset_of_direct_absorption_at_1_per_μm_eV": 2.32, "onset_above_band_gap_eV": 0.08, "onset_of_direct_absorption_at_10_per_μm_eV": 2.75, "direct_absorption_at_589_nm_per_μm": 0, "efficiency_of_an_ideal_solar_cell_0.5_μm_thick_by_direct_absorption_percent": 12.3}, "structure": {"cell": {"a": 10.838, "b": 8.887, "c": 5.553, "beta": 112.55}, "sites": [["Ga", "8f", 0.2086, 0.0864, 0.1925], ["V", "4e", 0, 0.4018, 0.25], ["Mo", "4e", 0, 0.7623, 0.25], ["O", "8f", 0.1074, 0.2574, 0.1627], ["O", "8f", 0.1066, 0.4184, 0.6642], ["O", "8f", 0.1497, 0.0679, 0.8332]], "relaxed_in": "r²SCAN+U (U = 1 eV on V and 2.7 eV on Mo)", "starting_structure": "a calculated one from the Alexandria database"}, "ground_state": {"method": "r²SCAN+U", "program": "dft", "energy_above_hull_meV_per_atom": 92, "magnetic_order": "antiferromagnetic", "kind_of_order_is_decided_in_this_method": false}, "notes_on_the_results": {"notes": ["Every transition is moved up by 0.49 eV, which makes the least direct gap 2.31 eV, as in HSE06. The band gap in HSE06 is 2.23 eV, and without phonons nothing is absorbed between the two.", "The transition across r²SCAN+U's least direct gap is weak: its Kane energy 2|p|²/m is 0.02 eV, as a mean over polarisations. No transition at that point up to 3.0 eV higher has a mean Kane energy of 1 eV.", "Some polarisation reaches 1 per μm at 2.31 eV, and at 2.49 eV all of them do, a spread of 0.17 eV. The first polarisation lies at 40° from b and the last at 44° from c, 86° apart.", "Up to 9 eV, the mean ε₂, smoothed by 0.1 eV, has peaks of 1.0 at 2.7 eV, 1.2 at 4.4 eV and 5.0 at 7.8 eV.", "The mean index rises by 0.0327 from 656 to 486 nm, for an Abbe number of 34.6, which doesn't count, since the crystal absorbs at or near those wavelengths.", "Sunlight (AM1.5G) offers 10.0 mA/cm² above the band gap of 2.23 eV, of which a film 500 nm thick on a mirror, with no reflection at its front, absorbs 6.9 by direct transitions. With only the radiative loss of a perfect absorber with that gap, a film's efficiency would be 12.3%.", "HSE06 can hold up moments and open a false gap in a compound of a 4d or 5d metal that is really a metal, as many ruthenates and molybdates are.", "The remaining notes are on the crystal's structure and ground state.", "In its magnetic order, a distortion strains the crystal by up to 0.4% and shifts atoms by up to 0.03 Å, which is averaged out in the structure that is given."]}, "run_times": {"this_property": ["HSE06 single point with band energies, 2 runs (40 atoms, 18 k-points, bands at 7 k-points, spin-polarised): 98 s each on 32 vCPUs (AMD EPYC).", "PBEsol+U single point, 2 runs (40 atoms, 6 k-points, spin-polarised): 15 to 19 s each on 4 vCPUs (AMD EPYC).", "PBEsol+U search for the lowest filling of the orbitals (40 atoms, 6 k-points, spin-polarised, light settings): 3.0 min on 4 vCPUs (AMD EPYC).", "r²SCAN+U single point with independent-particle optics (40 atoms, 96 k-points, 48-point k-mesh for the optics, 328 bands, k·p interpolation between the k-points, spin-polarised): 4.1 min on 16 vCPUs (AMD EPYC).", "r²SCAN+U single point with independent-particle optics (40 atoms, 96 k-points, 1 k-point for the optics, 95 empty bands, spin-polarised): 4.4 min on 16 vCPUs (AMD EPYC).", "Together these used 4.2 vCPU-hours."]}}